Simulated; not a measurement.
{"formula": "La6P2TeSe3", "space_group": "C2/m", "property": "optical response and colour of a metal", "method": {"name": "r²SCAN+rVV10", "program": "dft", "known_error": "In our tests on 21 metals, its reflectance near 633 nm missed the measured one by 4 percentage points in the median, but by 19 to 28 in copper, TiN and AuAl₂, and in an earlier test by 38 in VN."}, "notes": ["The spectrum is that of independent particles, without local fields or spin–orbit coupling. The free electrons' damping isn't calculated, but taken as 0.1 eV. The transitions between bands are smeared by 0.1 eV, and their lifetimes, which would smooth peaks and dips, are left out.", "A reflectance is a flat surface's at normal incidence, and the colour is that of its mirror reflection in daylight. They and ε are means over polarisations. The film is free-standing and has that mean ε, and the sunlight is AM1.5G. The sphere is far smaller than the wavelength, and a value for a range is a mean over photon energy. The dip is the lowest clear local minimum from 390 to 750 nm, and its place is only rough.", "r²SCAN+rVV10 misplaces the f levels of La, so the transitions from or to them are unreliable.", "The lowest plasmon is taken as the first energy at which ε₁ rises through zero with an ε₂ under 2, or under 5 if that zero is sharp. The strongest peak of energy loss can lie far higher."], "structure": {"cell": {"a": 18.883, "b": 4.324, "c": 8.714, "beta": 103.06}, "sites": [["La", "4i", 0.1712, 0, 0.5747], ["La", "4i", 0.1735, 0, 0.1036], ["La", "4i", 0.4927, 0, 0.7318], ["P", "4i", 0.3323, 0, 0.6653], ["Te", "2a", 0, 0, 0], ["Se", "2c", 0, 0, 0.5], ["Se", "4i", 0.3376, 0, 0.1656]], "relaxed_in": "r²SCAN+rVV10", "starting_structure": "a calculated one from the Alexandria database"}, "values": {"unscreened_plasma_energy_of_free_electrons_eV": 3.04, "least_unscreened_plasma_energy_over_polarisations_eV": 2.61, "polarisation_of_plasmon_and_onset": "in the direction in which the crystal conducts best", "lowest_plasmon_eV": 1.69, "interband_onset_eV": null, "width_of_clear_window_above_plasmon_eV": 0.0, "reflectance_percent": {"450 nm": 25, "550 nm": 16, "633 nm": 8, "650 nm": 8}, "permittivity_at_633_nm": {"ε1": 2.5, "ε2": 1.4}, "dip_in_reflectance": {"wavelength_nm": 660, "reflectance_percent": 7}, "interband_ε2": {"0.5 eV": 48, "0.75 eV": 10, "1 eV": 3.8, "1.25 eV": 2.0, "1.5 eV": 1.3, "2 eV": 1.3, "3 eV": 4.4, "5 eV": 8.6}, "colour_CIELAB": {"L*": 46, "a*": -7, "b*": -17, "C*": 19}, "sunlight_absorbed_by_an_opaque_piece_percent": 55, "daylight_through_a_10_nm_film_percent": 78, "width_of_hyperbolic_range_eV": 0.0, "absorption_of_a_small_sphere_in_water_um2_per_um3": {"400 to 700 nm": 9.8, "700 to 1350 nm": 27}, "mean_interband_ε2_from_800_to_2500_nm": 8.5}, "ground_state": {"method": "r²SCAN+rVV10", "program": "dft", "energy_above_hull_meV_per_atom": 21, "magnetic_order": "none"}, "notes_on_the_results": {"notes": ["The free electrons' plasma energy is 3.04 eV (3.6 along b, 2.8 at 10° from c and 2.6 at 23° from a). The plasmon is given for light polarised in the direction in which the crystal conducts best. With the transitions between bands, the lowest plasmon lies at 1.69 eV, where that polarisation's ε₁ rises through zero and ε₂, with the free electrons' part, is 1.4.", "Up to 8 eV, the mean ε₂ of the transitions between bands has local peaks of 4.8 at 2.8 eV and 8.6 at 5.1 eV. For light polarised in the direction in which the crystal conducts best, the ε₂ of the transitions between bands is already over 1 at 0.3 eV, the lowest energy that is looked at, so no onset is given. But it falls under 1 higher up. Counting only energies below 5 eV, it stays there longest from 1.32 eV, and that stretch ends at 1.55 eV. It is over 1 at the plasmon, so no clear window, in which it would stay under 1, opens there.", "Between 0.5 and 5 eV, a small sphere of it in water absorbs with its most prominent peak at 1.45 eV, where its cross-section for each volume is 96 μm² per μm³ and ε is −3.4 + 1.3i for the polarisation that absorbs most. The sphere's plasmon needs ε₁ near −3.5 and a small ε₂.", "From 6.60 eV to 6.81 eV, ε₁ is negative for one polarisation and positive for another. But to count as hyperbolic it has to be larger in size than ε₂ in both, and no such range is 0.05 eV wide. Within that stretch it comes nearest at 6.72 eV, where ε is −0.55 + 8.4i at 37° from a and 0.53 + 8.0i at 24° from c."]}, "run_times": {"this_property": ["r²SCAN+rVV10 single point with independent-particle optics (12 atoms, 200 k-points, 100-point k-mesh for the optics, 237 bands, k·p interpolation between the k-points): 88 s on 16 vCPUs (AMD EPYC)."]}}